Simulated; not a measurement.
{"material": "amorphous SiO₂/largely crystalline HfO₂ with an oxide layer of 50% Ge and 50% Sr, at 3.6×10¹⁴ cations/cm²", "family": "thinner and thicker dipole layers between amorphous silica and largely crystalline hafnia", "design": {"dopant": "Sr", "codopant": "Ge", "share": 50, "cations": 4}, "added_cations_1e14_per_cm2": {"Ge": 1.81, "Sr": 1.81}, "method": "Learned potentials made this structure. NEP89 quenched the two films, and PET-MAD relaxed them, and then, with every mass set to 25 u, melted the middle of the stack at 5000 K, held it at 3200 K for 4.5 ps, cooled it to 1400 K in 9 ps and then to 100 K, and relaxed it. r²SCAN at 500 eV (PAW, Γ point, dipole correction) then relaxed it for up to 12 steps, towards 0.12 eV/Å. Atoms tagged 0 stayed where the potentials put them, and those tagged 2 moved as one body. The undoped stacks' and crystalline oxides' values were calculated beforehand in the DFT code, with the same PAW files. A threshold shift is the vacuum step of a blank, which is the same stack with a layer of HfO₂, less this stack's. The blank's layer has as many cations as this one. What HSE06 adds to the blank is taken from a blank with eight. No cell was tested for whether bonds still join the silica to the hafnia.", "check_against_measurements": "At this dose the method failed its check. With La, Al and Y, mean shifts from the blank were 0.165 V off, where predicting no shift gives 0.166, though the three came out in the measured order. From the stack with no layer, which wasn't the check's zero, they were 0.05 V off. The measured values were interpolated or scaled from other doses, and the other elements and quantities are unchecked at this one. No measured shift was compared for Ge. Measured with Sr alone, in other stacks: the most negative of five caps of unknown dose (Kirsch et al., Applied Physics Letters, 2008), whose shifts were 0.25 to 0.6 V in size (Sivasubramani et al., VLSI Symposium 2007).", "limits": "There is no silicon channel, gate metal or fixed charge, and the layer was put at the interface by hand. The potentials have no explicit long-range electrostatics. PET-MAD's energies favour large dipoles more than r²SCAN's do, so it probably exaggerates differences between layers. The slab's free faces can set its gap. The melt's height is fixed by an assumed volume for each oxide, which the added thickness mostly repeats.", "note": "This is one small glass. Its step scatters from glass to glass by 0.6 to 1.2 V, depending on the layer, so only the mean of many is a prediction. A state's shares are as the DFT code divides it among the atoms, and another division would give other shares.", "zero_of_the_shifts": "The blank only adds HfO₂ to HfO₂, which should shift nothing, yet its vacuum step lies 0.21 ± 0.05 V from that of the stack with no layer, for an unknown cause. So the zero of these shifts is unsure by about that much, and those from the blank were mostly more negative than the measured ones.", "threshold_shift_of_all_cells_V": {"mean": -0.44, "standard_error": 0.072, "cells": 128, "mean_from_the_stack_with_no_layer": -0.226}, "r2SCAN": {"vacuum_step_hafnia_less_silica_eV": 0.631, "slab_gap_eV": 2.837, "highest_filled_state_shares": {"O": 0.95, "Si": 0.0, "Hf": 0.05, "Ge": 0.0, "Sr": 0.0}, "lowest_empty_state_shares": {"O": 0.57, "Si": 0.37, "Hf": 0.01, "Ge": 0.05, "Sr": 0.0}, "threshold_shift_V": -1.751, "largest_force_left_eV_per_angstrom": 0.042, "dopants": {"Ge": {"effective_coordination_number": 4.79, "oxygen_bond_angstrom": 1.831, "share_of_its_oxygens_on_Si": 0.5, "share_of_its_oxygens_on_Hf": 0.6}, "Sr": {"effective_coordination_number": 5.11, "oxygen_bond_angstrom": 2.568, "share_of_its_oxygens_on_Si": 0.45, "share_of_its_oxygens_on_Hf": 0.82}}, "Si_O_Si_bridges": 41, "oxygens_on_one_Si": 13, "O_O_bonds": 0}, "HSE06_on_that_structure": {"vacuum_step_hafnia_less_silica_eV": 0.604, "slab_gap_eV": 3.869}, "structure_from_the_learned_potentials": {"cell_angstrom": [10.5, 10.5, 28.0], "elements": "O O O O Si O O Si O O O Si O O Si O O Si O O O O O O O O O O Si O Si O Si O O Si O Si O O O O Si O Si O O Si O O Si Si Si O O Si O O O O O Si Si O Si Si O Si Si Si O O O O O O O O O O O Hf Hf O Hf Hf O O O O O O O O O O O O O Hf O Hf O Hf O O O Hf O O O O Hf O O O O O Hf O Hf O Hf Hf Hf Hf Hf Hf Hf Hf O O O Hf Hf O O Hf O O O Hf O Hf O Ge O Sr O Sr O Ge O O", "tags": "1011110101001111001100110100100110001000100101010101011100000001010010011121111122212121112221212222221212111222111122121121111121221222222211121111111111", "positions_angstrom": [[1.321, 1.903, 10.022], [8.316, 8.392, 5.483], [2.498, 2.96, 15.498], [1.864, 0.331, 11.973], [1.812, 1.936, 11.625], [8.368, 4.717, 12.121], [6.318, 6.711, 5.304], [4.802, 6.685, 15.829], [1.421, 1.264, 5.558], [4.821, 1.524, 10.296], [6.534, 1.057, 5.983], [5.37, 5.598, 5.996], [4.286, 9.422, 10.352], [4.375, 5.154, 9.647], [8.646, 8.91, 11.487], [0.908, 2.667, 12.752], [9.181, 1.003, 5.624], [1.27, 0.757, 8.855], [7.719, 10.019, 12.187], [6.656, 3.014, 10.965], [0.269, 9.429, 5.759], [5.67, 9.144, 5.791], [8.382, 7.461, 12.152], [3.235, 7.44, 9.117], [2.613, 5.385, 7.599], [6.633, 6.07, 10.739], [7.86, 4.992, 8.16], [8.038, 2.604, 7.341], [5.122, 5.614, 11.029], [3.978, 0.631, 5.759], [2.709, 4.539, 6.215], [9.201, 6.194, 10.081], [3.49, 8.002, 10.614], [3.137, 3.019, 6.512], [5.168, 0.045, 8.056], [8.206, 8.943, 8.383], [1.246, 9.836, 9.611], [0.126, 0.5, 6.142], [1.202, 4.577, 5.623], [2.591, 0.856, 7.928], [3.212, 2.727, 11.798], [9.595, 8.329, 7.804], [6.825, 8.054, 6.066], [4.347, 6.98, 11.498], [2.78, 1.459, 6.427], [5.309, 1.886, 13.338], [8.992, 4.563, 5.821], [8.141, 6.102, 11.331], [10.44, 6.802, 5.83], [6.159, 10.375, 16.875], [10.389, 5.257, 6.303], [1.2, 9.568, 11.223], [3.793, 6.082, 8.44], [10.195, 9.302, 11.686], [9.131, 3.596, 9.906], [7.653, 10.162, 13.781], [3.939, 5.173, 5.327], [8.042, 10.459, 7.818], [7.034, 8.044, 7.694], [0.086, 0.824, 7.754], [4.993, 6.322, 7.397], [9.786, 8.22, 6.189], [7.77, 4.099, 6.811], [8.145, 8.939, 9.961], [9.235, 4.966, 9.03], [4.658, 0.209, 9.531], [6.305, 4.276, 6.152], [5.329, 0.082, 6.433], [8.223, 3.301, 11.256], [7.97, 1.132, 6.706], [10.423, 5.112, 7.938], [2.138, 8.273, 11.438], [7.328, 2.918, 17.836], [6.321, 7.09, 15.488], [5.739, 7.124, 22.642], [9.715, 7.109, 19.097], [1.876, 3.86, 18.61], [4.763, 5.27, 16.663], [4.671, 0.166, 19.067], [1.512, 7.427, 18.143], [8.501, 1.873, 20.879], [1.781, 8.87, 22.268], [4.368, 0.121, 21.169], [1.211, 9.544, 16.694], [9.615, 3.623, 21.168], [2.174, 7.44, 16.196], [5.78, 5.367, 20.686], [9.888, 3.541, 18.998], [2.486, 1.452, 17.759], [4.512, 7.081, 19.146], [8.181, 7.119, 22.694], [2.929, 0.12, 22.692], [3.252, 5.371, 20.88], [3.455, 0.203, 15.088], [0.488, 7.122, 22.64], [8.666, 9.055, 14.476], [5.739, 3.62, 22.643], [0.531, 8.869, 20.683], [2.929, 3.62, 22.696], [1.781, 5.37, 22.268], [8.18, 0.12, 22.692], [7.033, 8.869, 22.269], [0.026, 1.992, 16.841], [1.781, 1.868, 22.268], [0.732, 7.835, 14.843], [0.529, 5.371, 20.682], [8.882, 2.103, 12.054], [0.07, 8.824, 18.483], [9.572, 5.269, 17.151], [3.252, 1.872, 20.879], [8.503, 8.87, 20.879], [8.501, 5.372, 20.878], [5.148, 8.771, 18.504], [9.248, 8.924, 16.829], [1.954, 5.481, 16.679], [10.183, 0.218, 19.048], [8.18, 3.622, 22.695], [5.779, 1.862, 20.686], [7.238, 8.758, 16.192], [0.529, 1.862, 20.684], [3.334, 3.818, 17.186], [9.208, 3.488, 14.969], [7.032, 1.869, 22.27], [1.89, 1.065, 15.92], [0.827, 2.023, 18.705], [0.575, 5.516, 18.422], [9.703, 2.049, 13.837], [5.227, 0.912, 15.107], [4.366, 3.622, 21.172], [5.69, 1.861, 18.375], [2.929, 7.12, 22.693], [5.78, 8.868, 20.685], [3.559, 6.595, 14.772], [9.618, 0.121, 21.167], [7.032, 5.37, 22.27], [3.252, 8.87, 20.878], [0.489, 3.622, 22.638], [4.367, 7.122, 21.169], [5.739, 0.122, 22.641], [0.488, 0.121, 22.64], [4.602, 3.455, 18.89], [9.066, 3.396, 16.965], [6.238, 9.693, 14.406], [9.618, 7.121, 21.166], [0.248, 0.368, 14.64], [5.08, 2.672, 11.798], [4.887, 4.498, 12.173], [2.673, 4.486, 13.659], [6.884, 8.017, 17.998], [6.547, 5.53, 18.457], [4.174, 8.001, 16.716], [10.326, 9.245, 15.365], [4.884, 2.289, 16.567], [7.969, 1.086, 14.425]]}, "structure_after_r2SCAN": {"cell_angstrom": [10.5, 10.5, 28.0], "elements": "O O O O Si O O Si O O O Si O O Si O O Si O O O O O O O O O O Si O Si O Si O O Si O Si O O O O Si O Si O O Si O O Si Si Si O O Si O O O O O Si Si O Si Si O Si Si Si O O O O O O O O O O O Hf Hf O Hf Hf O O O O O O O O O O O O O Hf O Hf O Hf O O O Hf O O O O Hf O O O O O Hf O Hf O Hf Hf Hf Hf Hf Hf Hf Hf O O O Hf Hf O O Hf O O O Hf O Hf O Ge O Sr O Sr O Ge O O", "tags": "1011110101001111001100110100100110001000100101010101011100000001010010011121111122212121112221212222221212111222111122121121111121221222222211121111111111", "positions_angstrom": [[1.325, 1.918, 10.003], [8.316, 8.392, 5.483], [2.58, 3.083, 15.439], [1.854, 0.369, 11.964], [1.822, 1.978, 11.61], [8.377, 4.735, 12.101], [6.318, 6.711, 5.304], [4.903, 6.783, 15.791], [1.421, 1.264, 5.558], [4.868, 1.52, 10.302], [6.534, 1.057, 5.983], [5.37, 5.598, 5.996], [4.317, 9.41, 10.34], [4.38, 5.156, 9.639], [8.646, 8.925, 11.489], [0.922, 2.745, 12.71], [9.181, 1.003, 5.624], [1.27, 0.757, 8.855], [7.723, 10.051, 12.159], [6.661, 3.062, 10.946], [0.269, 9.429, 5.759], [5.67, 9.144, 5.791], [8.383, 7.473, 12.145], [3.235, 7.441, 9.113], [2.613, 5.385, 7.599], [6.636, 6.094, 10.719], [7.86, 4.992, 8.16], [8.038, 2.604, 7.341], [5.131, 5.623, 11.021], [3.978, 0.631, 5.759], [2.709, 4.539, 6.215], [9.199, 6.203, 10.066], [3.497, 8.011, 10.611], [3.137, 3.019, 6.512], [5.168, 0.045, 8.056], [8.206, 8.943, 8.383], [1.247, 9.841, 9.609], [0.126, 0.5, 6.142], [1.202, 4.577, 5.623], [2.591, 0.856, 7.928], [3.237, 2.74, 11.763], [9.595, 8.329, 7.804], [6.825, 8.054, 6.066], [4.346, 6.982, 11.487], [2.78, 1.459, 6.427], [5.365, 1.916, 13.324], [8.992, 4.563, 5.821], [8.14, 6.12, 11.322], [10.44, 6.802, 5.83], [6.271, 10.458, 16.84], [10.389, 5.257, 6.303], [1.205, 9.593, 11.227], [3.793, 6.082, 8.44], [10.198, 9.306, 11.66], [9.142, 3.601, 9.894], [7.693, 10.218, 13.758], [3.939, 5.173, 5.327], [8.042, 10.459, 7.818], [7.034, 8.044, 7.694], [0.086, 0.824, 7.754], [4.993, 6.322, 7.397], [9.786, 8.22, 6.189], [7.77, 4.099, 6.811], [8.14, 8.936, 9.956], [9.235, 4.966, 9.03], [4.728, 0.201, 9.556], [6.305, 4.276, 6.152], [5.329, 0.082, 6.433], [8.229, 3.314, 11.248], [7.97, 1.132, 6.706], [10.423, 5.112, 7.938], [2.151, 8.3, 11.433], [7.411, 3.087, 17.801], [6.439, 7.145, 15.468], [5.852, 7.292, 22.615], [9.827, 7.269, 19.06], [1.957, 4.015, 18.569], [4.841, 5.376, 16.632], [4.772, 0.328, 19.032], [1.622, 7.574, 18.096], [8.614, 2.041, 20.853], [1.894, 9.038, 22.242], [4.481, 0.289, 21.142], [1.298, 9.696, 16.668], [9.728, 3.791, 21.142], [2.288, 7.572, 16.16], [5.893, 5.535, 20.659], [9.973, 3.698, 18.956], [2.564, 1.626, 17.72], [4.618, 7.246, 19.113], [8.294, 7.287, 22.668], [3.042, 0.288, 22.666], [3.365, 5.539, 20.854], [3.535, 0.294, 15.108], [0.601, 7.29, 22.614], [8.761, 9.154, 14.43], [5.852, 3.788, 22.617], [0.644, 9.037, 20.657], [3.042, 3.788, 22.67], [1.894, 5.538, 22.242], [8.293, 0.288, 22.666], [7.146, 9.037, 22.243], [0.105, 2.145, 16.796], [1.894, 2.036, 22.242], [0.837, 7.985, 14.807], [0.642, 5.539, 20.656], [8.901, 2.12, 12.032], [0.183, 8.977, 18.466], [9.679, 5.42, 17.095], [3.365, 2.04, 20.853], [8.616, 9.038, 20.853], [8.614, 5.539, 20.852], [5.268, 8.928, 18.487], [9.344, 9.048, 16.798], [2.043, 5.619, 16.624], [10.275, 0.377, 19.011], [8.293, 3.79, 22.669], [5.892, 2.03, 20.66], [7.341, 8.827, 16.173], [0.642, 2.03, 20.658], [3.411, 3.931, 17.157], [9.218, 3.6, 14.923], [7.145, 2.037, 22.244], [1.965, 1.198, 15.901], [0.895, 2.183, 18.677], [0.669, 5.675, 18.384], [9.716, 2.14, 13.833], [5.313, 0.975, 15.136], [4.479, 3.79, 21.146], [5.781, 2.027, 18.378], [3.042, 7.288, 22.667], [5.893, 9.036, 20.659], [3.67, 6.712, 14.721], [9.731, 0.289, 21.14], [7.145, 5.538, 22.244], [3.365, 9.038, 20.852], [0.602, 3.79, 22.612], [4.48, 7.29, 21.143], [5.852, 0.29, 22.615], [0.601, 0.289, 22.614], [4.695, 3.613, 18.858], [9.147, 3.554, 16.934], [6.295, 9.734, 14.389], [9.731, 7.289, 21.14], [0.302, 0.499, 14.617], [5.097, 2.7, 11.807], [4.901, 4.521, 12.17], [2.664, 4.618, 13.654], [6.992, 8.13, 17.978], [6.628, 5.67, 18.436], [4.297, 8.109, 16.672], [10.415, 9.375, 15.348], [4.968, 2.384, 16.552], [7.997, 1.156, 14.379]]}, "run_times": ["melt and quench of 2 cells with the learned potential PET-MAD, 64 runs (154 atoms): 1,842 to 5,367 s each on 4 vCPUs (AMD EPYC, Intel Xeon).", "r²SCAN relaxation, 128 runs (154 atoms): 109 to 813 s each on 16 vCPUs (AMD EPYC, Intel Xeon).", "HSE06 single point, 4 runs (154 atoms): 447 to 645 s each on 16 vCPUs (AMD EPYC)."]}